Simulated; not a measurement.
{"formula": "LiUO2(PO4)·4H2O", "space_group": "P4/n", "property": "lattice thermal conductivity", "of": {"temperature_K": 300}, "method": {"name": "the phonons' Boltzmann equation with three-phonon, four-phonon and isotope scattering, and wave-like tunnelling between branches, on forces from r²SCAN+rVV10", "program": "The DFT code, phono3py 4.13 and FourPhonon 1.3, with our own scripts for the force constants", "known_error": "In our tests near 300 K, some in PBEsol, crystals that were too anharmonic for this method or had imaginary modes came out at 0.3 to 4 times the measured value."}, "notes": ["An element's sites are numbered in the order in which the structure lists them.", "Wavevectors q are in the reciprocal axes of the conventional cell.", "The vibrations are calculated without spin–orbit coupling, which can shift them with such heavy atoms.", "The remaining notes are on the crystal's structure and ground state.", "Where empty 5f levels set the gap, that in r²SCAN+rVV10 can be far narrower than a hybrid functional's, and we haven't tested it against measurement.", "With spin–orbit coupling a gap in r²SCAN+rVV10 is usually too narrow, so it needn't be nearer the real one than the gap without."], "caution": "Some of these results are doubtful; see the notes after them.", "values": {"conductivity_W_per_m_K": null}, "structure": {"origin_choice": 2, "cell": {"a": 6.874, "c": 8.987}, "sites": [["Li", "2a", 0.25, 0.75, 0], ["U", "2c", 0.25, 0.25, 0.3989], ["H", "8g", 0.0807, 0.1058, 0.8838], ["H", "8g", 0.0761, 0.8348, 0.2293], ["P", "2b", 0.25, 0.75, 0.5], ["O", "2c", 0.25, 0.25, 0.2003], ["O", "2c", 0.25, 0.25, 0.5973], ["O", "8g", 0.0308, 0.8063, 0.1284], ["O", "8g", 0.0798, 0.6924, 0.6021]], "relaxed_in": "r²SCAN+rVV10", "starting_structure": "a measured one from the Crystallography Open Database"}, "ground_state": {"method": "r²SCAN+rVV10", "program": "dft", "energy_above_hull_meV_per_atom": 0, "magnetic_order": "none"}, "notes_on_the_results": {"notes": ["The conductivity isn't settled, since the calculation gives its phonons a mean width of 8.3% of their frequencies, which is too wide for the method, whose limit is 8%. That width may be the method's error, since the crystal has stiff bonds, with phonons up to 3549 cm⁻¹, and where such bonds swing, as in a molecular ion, this method can overstate four-phonon scattering. Without four-phonon scattering, whose calculated rates are unsure once they are so high, the mean width would be 3.2%. The fitted force constants give no imaginary phonon.", "Much of the heat would pass by tunnelling between modes, which this method overestimates in a crystal of weakly bound layers, chains or molecules. The solution itself came to 2.42 W/(m K), as a mean over directions. That and the figures below may be far off, and count as no values. In our tests, crystals that were too anharmonic mostly came out at 0.4 to 0.9 times their measured conductivities, but CuI at 4 times. The force constants were fitted to the forces in 36 randomly displaced supercells, with Born charges found by perturbation theory with r²SCAN.", "By direction, the solution came to 2.99 W/(m K) in the plane of a and b, and 1.30 along c. The lowest isn't settled, since much of it is tunnelling between modes, which this method overestimates across weakly bound layers or chains.", "The heat capacity is 2.27 MJ/(m³ K). In displacements as large as classical thermal motion's, the cubic forces are 17% of the harmonic ones. The strongest bonds set that figure, which says little of a loosely held atom. Over all the modes, most of which carry little heat, the phonons' widths are on average 8.3% of their frequencies, and would be 3.2% without four-phonon scattering. Four-phonon collisions make 24% of the scattering of those that carry the heat.", "Half of the heat is carried by phonons below 49 cm⁻¹, and nine tenths below 130, in a spectrum that reaches 3549 and whose widest gap runs from 1716 to 3352. Half is carried by free paths of over 13 nm, in modes that hold 1.3% of the heat capacity. Half is carried by phonons that are faster than 2.3 km/s, and half by those that live longer than 5.7 ps. These medians follow whichever modes still carry the heat, so more scattering can raise them.", "By frequency, 27% of the heat is carried below 40 cm⁻¹, and from there, in steps of 20 cm⁻¹, the shares are 37, 17, 5, 2, 3, 2 and 2%, with 5% above 180. By branch, counted from the lowest at each wavevector, the first 6 carry 16, 27, 22, 6, 2 and 3%, and the other 120 together 24%.", "These are the 8 modes with the largest shares of the heat on this mesh of 125 wavevectors, each with its number of equivalent wavevectors, its frequency, speed and lifetime, and their joint share: branch 2 at q = (1/5, 1/5, 1/5), ×8, 46 cm⁻¹, 3.6 km/s, 8.2 ps, 5.6%; branch 2 at q = (1/5, 0, 0), ×4, 20 cm⁻¹, 2.4 km/s, 22 ps, 4.7%; branch 2 at q = (1/5, 1/5, 0), ×4, 45 cm⁻¹, 3.7 km/s, 9.6 ps, 4.0%; branch 3 at q = (1/5, 0, 1/5), ×8, 49 cm⁻¹, 3.3 km/s, 6.0 ps, 3.9%; branch 3 at q = (1/5, 0, 0), ×4, 48 cm⁻¹, 3.8 km/s, 6.6 ps, 3.7%; branch 2 at q = (1/5, 1/5, 2/5), ×8, 48 cm⁻¹, 3.2 km/s, 7.8 ps, 3.7%; branch 3 at q = (1/5, 1/5, 2/5), ×8, 55 cm⁻¹, 3.4 km/s, 5.8 ps, 3.1%; branch 3 at q = (0, 0, 1/5), ×2, 24 cm⁻¹, 2.9 km/s, 27 ps, 2.9%. The modes nearest Γ also stand for the longer waves that the mesh misses, so their shares, and those of the lowest frequencies, depend on the mesh. The four-phonon rates are sampled at random, so the lifetime and share of a mode that is scattered mostly that way can be far off.", "It would be 25% higher without four-phonon scattering, the same with one isotope of each element, and the same by relaxation times, which treat every collision as resisting the flow. Tunnelling between modes gives 31% of it, or 0.75 W/(m K), which is left out of the shares of the heat above. Our own correction for the longest sound waves, which phono3py's mesh samples poorly, gives 10% of the conductivity. In grains of 100 nm, whose walls scatter every phonon, it is 2.15 W/(m K), or 89% as much. That includes 0.76 W/(m K) of tunnelling, which was calculated again with the walls' scattering added to the modes' widths. Of the heat in those grains, tunnelling aside, half is carried below 52 cm⁻¹ and nine tenths below 140, and the lowest three branches carry 60%. Tunnelling isn't calculated again for the mean values without four-phonon scattering and with one isotope of each element, but is held at 0.75 W/(m K).", "By the fitted force constants, the lowest optical mode at Γ is 51 cm⁻¹, moving the atoms mostly perpendicular to c, with 71% of its kinetic energy on U and 24% on O (11% on O4); and the lowest mode of the waves that double the cell, at Z, is 18 cm⁻¹, moving the atoms mostly perpendicular to c, with 63% of its kinetic energy on U and 28% on O (17% on O4). Under 40 cm⁻¹ the fit can be off by tens of cm⁻¹, and can hide a weak instability. A mode can be low because its atoms are heavy, so these shares needn't show which atom is held most loosely.", "At 300 K its phonons are strongly damped. Heat then also shifts their frequencies, which is left out, and can change the value by a third or more. The widths and the four-phonon share may be too high, and the conductivity too low, since the crystal has stiff bonds, with phonons up to 3549 cm⁻¹, and where such bonds swing, as in a molecular ion, this method can overstate four-phonon scattering. Hydrogen's zero-point motion is large, and its effect on the force constants is left out. In our test, r²SCAN gave LiH 1.5 times its measured conductivity, and NaH 3 times a pressed pellet's.", "A separate calculation of its harmonic spectrum, by frozen waves, found no imaginary mode at its own wavevectors."]}, "run_times": {"this_property": ["Drawing of randomly displaced supercells: 4 s on 4 vCPUs (AMD EPYC).", "r²SCAN+rVV10 single point, 40 runs: from 8 s (126 atoms, 4 k-points) to 46 s (210 atoms, 6 k-points) on 16 vCPUs (AMD EPYC), summing to 14 min.", "r²SCAN DFPT permittivity and Born charges with their ground state (42 atoms, 36 k-points): 2.5 min on 16 vCPUs (AMD EPYC).", "phono3py and FourPhonon, phonon Boltzmann transport with three-phonon scattering and randomly sampled four-phonon processes, after a fit of force constants to given forces (42 atoms, 125 three-phonon q-points): 7.8 min on 16 vCPUs (AMD EPYC).", "Together these used 6.6 vCPU-hours."]}}